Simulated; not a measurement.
{"formula": "KBiZnSe3", "space_group": "P2_1/m", "property": "electric field gradients and quadrupole couplings", "method": {"name": "r²SCAN+rVV10", "program": "dft", "known_error": "In our tests on 74 crystals, 83 quadrupole couplings of various elements lay typically 10% from the measured ones, and within 25% four times in five, though small ones can be far off."}, "notes": ["The gradients are for atoms at rest. Vzz is the tensor's principal value of largest size. A coupling is the size of eQVzz/h, for the isotope's tabulated quadrupole moment Q (Stone, IAEA, INDC(NDS)-0833, 2021, and for Bi arXiv:2503.19488). A site's number counts its element's sites in the structure's order. The gradients are calculated with harder PAW data than usual, which can change the gradients at elements other than Bi by about a tenth.", "Spin–orbit coupling is left out, which can move the gradients at and beside Bi. In our tests it moved some heavy elements' by next to nothing, and Bi's in Bi₂Se₃ by over half.", "The remaining notes are on the crystal's structure and ground state.", "Without spin–orbit coupling, the gap in r²SCAN+rVV10 of a compound of Pb, Bi or Po can be far wider than the real one, as it is in PbTe and Bi₂Te₃.", "With spin–orbit coupling a gap in r²SCAN+rVV10 is usually too narrow, so it needn't be nearer the real one than the gap without."], "caution": "Some of these results are doubtful; see the notes after them.", "values": {"sites": {"K": {"Vzz_1e21_V_per_m2": -0.33, "asymmetry": 0.1, "isotope": "39K", "quadrupole_coupling_size_MHz": 0.475, "highest_NQR_line_MHz": 0.238}, "Bi": {"Vzz_1e21_V_per_m2": -9.58, "asymmetry": 0.33, "Vzz_axis": "towards a neighbouring Se", "isotope": "209Bi", "quadrupole_coupling_size_MHz": 97.7, "highest_NQR_line_MHz": 16.1}, "Zn": {"Vzz_1e21_V_per_m2": -1.85, "asymmetry": 0.54, "isotope": "67Zn", "quadrupole_coupling_size_MHz": 5.46, "highest_NQR_line_MHz": 1.56}, "Se1": {"Vzz_1e21_V_per_m2": -1.56, "asymmetry": 0.9}, "Se2": {"Vzz_1e21_V_per_m2": 11.7, "asymmetry": 0.23}, "Se3": {"Vzz_1e21_V_per_m2": -7.74, "asymmetry": 0.67}}}, "structure": {"cell": {"a": 9.21, "b": 4.141, "c": 9.512, "beta": 104.41}, "sites": [["K", "2e", 0.1877, 0.25, 0.2329], ["Bi", "2e", 0.6635, 0.25, 0.1349], ["Zn", "2e", 0.0844, 0.25, 0.6057], ["Se", "2e", 0.1138, 0.25, 0.8674], ["Se", "2e", 0.5584, 0.25, 0.8365], ["Se", "2e", 0.8081, 0.25, 0.4801]], "relaxed_in": "r²SCAN+rVV10", "starting_structure": "a calculated one from the Alexandria database"}, "ground_state": {"method": "r²SCAN+rVV10", "program": "dft", "energy_above_hull_meV_per_atom": 39, "magnetic_order": "none"}, "notes_on_the_results": {"notes": ["By Löwdin's projections, Bi's p orbital along the axis of Vzz holds 0.77 electrons, and the two across it 0.76 each on average. These counts move charge from anions to cations, so they compare only between sites with like neighbours, and to about 0.03 electron. In our tests an imbalance of under 0.2 electron followed the gradient poorly.", "Where the asymmetry is near 1, Vzz's sign and axis say little."]}, "run_times": {"this_property": ["r²SCAN+rVV10 single point with electric field gradients (12 atoms, 120 k-points, 800 eV cutoff): 67 s on 16 vCPUs (Intel Xeon).", "r²SCAN+rVV10 single point (12 atoms, 120 k-points): 22 s on 16 vCPUs (Intel Xeon).", "Together these used 24 vCPU-minutes."]}}